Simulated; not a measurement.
{"formula": "KBr", "space_group": "Fm-3m", "property": "the electronic and static permittivities, Born charges and optical vibrations at Γ", "method": {"name": "the dielectric response, starting from the crystal as relaxed in r²SCAN+D3", "program": "our DFT code", "run_in": "r²SCAN+D3", "as_run": ["Our DFT code calculated the response to a field and the vibrations at Γ by perturbation theory in r²SCAN+D3, for the relaxed crystal."], "by_quantity": ["birefringence: r²SCAN+D3, of the electrons alone, at long wavelengths; in size", "refractive index: r²SCAN+D3, of the electrons alone, at long wavelengths"], "in_general": "Perturbation theory gives the electronic permittivity and, except in most magnets, the Born charges. Where it can't take the ground state's functional, another stands in. Harmonic vibrations give the ions' part. Against measurements, r²SCAN's electronic permittivity was typically 5% off (HSE06's 2%), at worst 31% high or 66% low, and the top frequency 3%. Across 120 crystals, r²SCAN's static permittivity was typically 4% off below 20, and 21% above. Our DFT code gives the electrons' response and force constants. A repeat uses VASP. Our own scripts take slopes where runs give only forces or Berry phases, impose symmetry and sum rules, find the modes, and apply Gonze and Lee's formulas."}, "notes": ["Our DFT code calculated the response to a field and the vibrations at Γ by perturbation theory in r²SCAN+D3, for the relaxed crystal."], "values": {"electronic_permittivity": 2.48, "static_permittivity": 4.6, "refractive_index": 1.574, "birefringence": 0, "lowest_optical_vibration_at_Γ_in_cm⁻¹": 123, "highest_vibration_at_Γ_without_the_longitudinal_shift_in_cm⁻¹": 123, "highest_vibration_at_Γ_with_the_longitudinal_shift_in_cm⁻¹": 168}, "structure": {"cell": {"a": 6.547}, "sites": [["K", "4a", 0, 0, 0], ["Br", "4b", 0.5, 0.5, 0.5]], "relaxed_in": "r²SCAN+D3", "starting_structure": "a measured one from the Crystallography Open Database"}, "notes_on_the_results": {"notes": ["Electronic permittivity ε∞, with the ions held: 2.48. Well below the gap and above the vibrations, the mean gives a refractive index of 1.574.", "Born charges in e, as means over directions: K +1.10, Br −1.10.", "Static permittivity, with the ions free and the cell held: 4.60. The ions' part comes from the vibration at 123 cm⁻¹, whose kinetic energy is 67% K and 33% Br.", "Optical vibrations at Γ, without the longitudinal shift, in cm⁻¹: 123* (×3). Those marked * are infrared-active. With the field that a long polar wave brings, the highest frequency in any direction is 168 cm⁻¹."]}, "run_times": {"this_calculation": ["Our DFT code, r²SCAN+D3 DFPT Γ-point phonons, permittivity and Born charges with their ground state (2 atoms, 5×5×5 k-mesh, 6×6×6 k-mesh for the field's response in a reduced basis): 45 s on 4 vCPUs (Intel Xeon)."]}}